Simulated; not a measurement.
{"formula": "V2Pd9Ga", "space_group": "P4/mmm", "property": "orbital make-up of the electronic states", "method": {"name": "r²SCAN, with Löwdin's projections of the states", "program": "our DFT code", "known_error": "In our tests on 61 crystals, our DFT code and VASP agreed within 0.05 eV on a centre and 1 point on a share nine times in ten, but another choice of orbitals often changes a share by 10 to 60% of itself, and typically moves a centre by 0.1 eV, or by 0.3 for an early metal's d and 0.7 for a metal's p."}, "notes": ["Our DFT code projects the states on free atoms' orbitals, made orthogonal by Löwdin's method, and our own script averages over energy, so counts and shares are approximate.", "A shell's centre is the mean energy of the middle 80% of its filled states, over all its element's atoms, and its marks are the means around their 10% and 90% points. Its count includes its share of the bonds, so a formally empty shell has one too.", "Energies are from the Fermi level, and states are counted down to −12 eV, or −17 for V 3d, Ga 4s and Ga 4p. A shell may have gaps between its marks, so its centre is a mean and needn't be a level. Weight in a distant band can pull a mark far out, and the centre too.", "Densities of states are of both spins, and are converged to about 5%, except beside narrow peaks and in dips. Those at the Fermi level are averaged over about 0.1 eV, so beside a steep edge they take in its tail.", "The rest of the states lies in shells that aren't named, such as most elements' outer s, or in no orbital, as between the atoms. Most metals' empty p shells aren't projected on, so their neighbours' counts and shares take in part of that weight.", "The remaining notes are on the crystal's structure and ground state.", "r²SCAN can give a metal moments that are too large, or that the real one lacks, and can choose the wrong order."], "structure": {"cell": {"a": 3.864, "c": 11.707}, "sites": [["V", "2g", 0, 0, 0.3291], ["Pd", "1c", 0.5, 0.5, 0], ["Pd", "2e", 0, 0.5, 0.5], ["Pd", "2h", 0.5, 0.5, 0.3344], ["Pd", "4i", 0, 0.5, 0.1694], ["Ga", "1a", 0, 0, 0]], "relaxed_in": "r²SCAN", "starting_structure": "a calculated one from the Alexandria database"}, "values": {"filled_shells": {"V 3d": {"electrons_per_atom": 3.6, "centre_eV": -2.05, "lower_mark_eV": -4.7, "upper_mark_eV": -0.3}, "Pd 4d": {"electrons_per_atom": 9.3, "centre_eV": -3.03, "lower_mark_eV": -5.0, "upper_mark_eV": -1.0}, "Ga 4s": {"electrons_per_atom": 1.3, "centre_eV": -6.4, "lower_mark_eV": -8.6, "upper_mark_eV": -1.0}, "Ga 4p": {"electrons_per_atom": 2.0, "centre_eV": -3.99, "lower_mark_eV": -5.9, "upper_mark_eV": -1.3}}, "states_at_the_fermi_level_per_eV_per_atom": 0.57, "mean_states_per_eV_per_atom_in_ranges_from_the_fermi_level": {"−1.5 to 0 eV": 1.05, "−0.3 to 0 eV": 0.9, "0 to 0.3 eV": 0.53, "0 to 1.5 eV": 0.63}, "shares_at_the_fermi_level_percent": {"Pd 4d": 56, "V 3d": 32, "Ga 4p": 2, "Ga 4s": 1, "the rest": 10}, "states_at_the_fermi_level_per_eV_per_atom_of_its_element": {"V 3d": 1.09, "Pd 4d": 0.42, "Ga 4s": 0.055, "Ga 4p": 0.14}}, "ground_state": {"method": "r²SCAN", "program": "our DFT code", "energy_above_hull_meV_per_atom": 3, "magnetic_order": "antiferromagnetic"}, "notes_on_the_results": {"notes": ["Within 1.5 eV of the Fermi level the density of states, per eV and atom and averaged over about 0.1 eV, is highest (1.36) at the lower end of that range. Within 1.5 eV of the Fermi level it is lowest (0.47) at +0.60 eV."]}, "run_times": {"this_property": ["Our DFT code, r²SCAN single point with density of states (24 atoms, 147 k-points, 864-point k-mesh for the density of states, spin-polarised): 91 s on 16 vCPUs (AMD EPYC)."]}}